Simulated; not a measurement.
{"formula": "YRu2RhB2", "space_group": "Cmmm", "property": "Bader charges", "method": {"name": "r²SCAN, with Bader's analysis of the density", "program": "our DFT code", "known_error": "In our tests on over 100 crystals, our DFT code's and VASP's mean charges of an element differed by 0.01 e in the median, and by about 0.3 e at most, in perchlorates, where our DFT code's match a calculation with all the electrons."}, "notes": ["A Bader charge is not an oxidation state: in a salt it's usually smaller, and in an alloy it also counts how the atoms share the space.", "Our own script averages the atoms' charges, and gives any maximum of the density on a bond between two like atoms of a non-metal or metalloid to those atoms.", "Electrons between the atoms, as in an electride, count as an atom's unless the density has a maximum there."], "values": {"mean_charges_e": {"Y": 1.69, "Ru": -0.38, "Rh": -0.48, "B": -0.23}, "mean_basin_volumes_Å3": {"Y": 14.1, "Ru": 16.1, "Rh": 16.3, "B": 7.9}}, "structure": {"cell": {"a": 5.544, "b": 9.396, "c": 3.009}, "sites": [["Y", "2a", 0, 0, 0], ["Ru", "4f", 0.25, 0.25, 0.5], ["Rh", "2c", 0.5, 0, 0.5], ["B", "4i", 0, 0.3266, 0]], "relaxed_in": "r²SCAN", "starting_structure": "a calculated one, made by putting other elements into a structure from the Materials Project or the Crystallography Open Database and relaxing it with the learned potential PET-OMat"}, "ground_state": {"method": "r²SCAN", "program": "our DFT code", "energy_above_hull_meV_per_atom": 4, "magnetic_order": "none"}, "run_times": {"this_property": ["Our DFT code, r²SCAN single point with Bader charges (6 atoms, 1,152 k-points): 23 s on 4 vCPUs (AMD EPYC)."]}}